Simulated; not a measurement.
{"formula": "HfTa4Mo", "space_group": "C2/m", "property": "orbital make-up of the electronic states", "method": {"name": "r²SCAN, with Löwdin's projections of the states", "program": "our DFT code", "known_error": "In our tests on 61 crystals, our DFT code and VASP agreed within 0.05 eV on a centre and 1 point on a share nine times in ten, but another choice of orbitals often changes a share by 10 to 60% of itself, and typically moves a centre by 0.1 eV, or by 0.3 for an early metal's d and 0.7 for a metal's p."}, "notes": ["Our DFT code projects the states on free atoms' orbitals, made orthogonal by Löwdin's method, and our own script averages over energy, so counts and shares are approximate.", "A shell's centre is the mean energy of the middle 80% of its filled states, over all its element's atoms, and its marks are the means around their 10% and 90% points. Its count includes its share of the bonds, so a formally empty shell has one too.", "Energies are from the Fermi level, and states are counted down to −17 eV. A shell may have gaps between its marks, so its centre is a mean and needn't be a level. Weight in a distant band can pull a mark far out, and the centre too.", "Densities of states are of both spins, and are converged to about 5%, except beside narrow peaks and in dips. Those at the Fermi level are averaged over about 0.1 eV, so beside a steep edge they take in its tail.", "The rest of the states lies in shells that aren't named, such as most elements' outer s, or in no orbital, as between the atoms. Most metals' empty p shells aren't projected on, so their neighbours' counts and shares take in part of that weight.", "These states are calculated without spin–orbit coupling, which would split Hf 5d and Ta 5d."], "structure": {"cell": {"a": 10.373, "b": 3.258, "c": 6.84, "beta": 109.03}, "sites": [["Hf", "2a", 0, 0, 0], ["Ta", "4i", 0.3279, 0, 0.1796], ["Ta", "4i", 0.3417, 0, 0.6504], ["Mo", "2c", 0, 0, 0.5]], "relaxed_in": "r²SCAN", "starting_structure": "a calculated one from the Alexandria database"}, "values": {"filled_shells": {"Hf 5d": {"electrons_per_atom": 3.1, "centre_eV": -1.75, "lower_mark_eV": -3.9, "upper_mark_eV": -0.3}, "Ta 5d": {"electrons_per_atom": 4.0, "centre_eV": -1.86, "lower_mark_eV": -3.8, "upper_mark_eV": -0.4}, "Mo 4d": {"electrons_per_atom": 5.4, "centre_eV": -2.01, "lower_mark_eV": -3.8, "upper_mark_eV": -0.6}}, "states_at_the_fermi_level_per_eV_per_atom": 1.15, "mean_states_per_eV_per_atom_in_ranges_from_the_fermi_level": {"−1.5 to 0 eV": 1.28, "−0.3 to 0 eV": 1.23, "0 to 0.3 eV": 1.05, "0 to 1.5 eV": 0.63}, "shares_at_the_fermi_level_percent": {"Ta 5d": 59, "Hf 5d": 16, "Mo 4d": 8, "the rest": 16}, "states_at_the_fermi_level_per_eV_per_atom_of_its_element": {"Hf 5d": 1.13, "Ta 5d": 1.02, "Mo 4d": 0.57}}, "ground_state": {"method": "r²SCAN", "program": "our DFT code", "energy_above_hull_meV_per_atom": 92, "magnetic_order": "none"}, "notes_on_the_results": {"notes": ["Within 1.5 eV of the Fermi level the density of states, per eV and atom and averaged over about 0.1 eV, is highest (1.47) at −1.30 eV. It stays above half of that from −2.08 to +0.53 eV, which reaches beyond those 1.5 eV. Within 1.5 eV of the Fermi level it is lowest (0.37) at +1.45 eV."]}, "run_times": {"this_property": ["Our DFT code, r²SCAN single point with density of states (6 atoms, 726 k-points, 4,410-point k-mesh for the density of states): 33 s on 16 vCPUs (AMD EPYC)."]}}